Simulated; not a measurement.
{"material": "amorphous Nb₁O₁.₈₂N₀.₄₅ on GaN", "family": "amorphous insulators on GaN and silicon carbide", "design": {"channel": "GaN", "host": "Nb", "guest": null, "share": 0.2, "nitrogen": 0.2}, "what": "one cell of amorphous Nb₁O₁.₈₂N₀.₄₅", "formula": "Nb31N15O55", "method": "Quenched from the melt with the learned potential PET-MAD, which also gave the vibrations, and relaxed with its cell in r²SCAN (our DFT code). The gap with vibrations is from one snapshot, so its difference from the gap at rest is noisy. A gap is at Γ. It passes over one filled level for every 20 anions, and up to as many empty ones that are spread over fewer than ten atoms. Our DFT code is version 0.2.0, and VASP is version 6.6.1, in our patched build r10. PET-MAD gives forces in two ways, as the gradient of its energy and by a quicker direct prediction, which needn't agree with it. This cell was quenched with the gradient, and the glasses in the method's own check against measurements with the direct forces. The optical permittivity is from r²SCAN in VASP.", "check_against_measurements": {"summary": "Barriers for holes were compared with 18 photoemission values from three groups, mostly of simple oxides on GaN. A change of insulator within one group's values was 0.63 eV off, against 1.03 eV for predicting no change, but among the metal oxides alone it was hardly better than predicting no change. Barriers for electrons failed the same check (1.6 eV off, no better than no change), and oxynitrides, the interface's own dipole and the other properties are unchecked.", "properties": {"barrier for holes": {"bar": "missed, with an error in a change of 0.63 eV, where 0.5 was allowed and predicting no change gives 1.03", "least_change_taken_as_resolved": "0.65 eV"}}, "failed": {"barrier for electrons": "an error in a change of 1.63 eV, against a bar of 0.50 and 1.60 for predicting no change"}}, "known_limit": "Against 12 measured cases on GaN and SiC, ten of this method's conduction edges were within about 0.8 eV, as often high as low. MgO's was about 3 eV too low, and that of an oxide of Al and Ti 1.5 eV too high. So a change in the barrier for electrons between insulators was no better than predicting none.", "caveats": ["By our own rule, a cell is partly crystallised if its cations' strongest Bragg peak is over half a perfect crystal's. Glassy ones have 0.15 to 0.4 of it, and some lie between.", "The hybrid's gaps of these glasses can miss those of real films by about 2 eV either way. Silica's is 9.9 eV against a measured 8.9 (Afanas'ev and Stesmans, 2000), and MgO's barriers on GaN are 2.3 eV for holes and 0.1 for electrons, against a measured 1.2 and 2.8 (Supardan and colleagues, 2019)."], "quench_ps": 13.8, "partly_crystallised": false, "density_g_cm3": 4.13, "optical_permittivity_zz": 4.901, "gap_ev": {"r2scan": 2.787, "hse06": 3.601, "dielectric_dependent_pbe0": 3.994, "dielectric_dependent_pbe0_with_vibrations": 3.851}, "cations": {"Nb": {"anions_around": 5.387, "median_bond_angstrom": 1.961}}, "largest_force_left_ev_angstrom": 0.039, "structure_from_learned_potential": {"lattice_angstrom": [[11.753, 0.0, 0.0], [0.0, 11.753, 0.0], [0.0, 0.0, 11.753]], "sites_fractional": [["O", 0.5167, 0.2119, 0.0008], ["O", 0.3938, 0.5616, 0.9724], ["O", 0.7046, 0.7863, 0.6898], ["N", 0.5778, 0.1479, 0.5479], ["Nb", 0.2133, 0.1018, 0.8501], ["Nb", 0.5415, 0.7338, 0.1813], ["N", 0.9782, 0.4, 0.8489], ["Nb", 0.9491, 0.6487, 0.6263], ["O", 0.4145, 0.0545, 0.1584], ["O", 0.193, 0.8817, 0.1257], ["Nb", 0.2372, 0.871, 0.9679], ["O", 0.8252, 0.6184, 0.918], ["O", 0.7396, 0.1572, 0.9609], ["O", 0.1444, 0.1206, 0.7097], ["N", 0.3943, 0.8952, 0.9505], ["Nb", 0.1303, 0.3678, 0.9977], ["Nb", 0.6433, 0.2748, 0.8997], ["Nb", 0.7956, 0.6237, 0.3611], ["N", 0.8553, 0.5271, 0.6739], ["Nb", 0.6659, 0.1856, 0.42], ["O", 0.9312, 0.8003, 0.6981], ["O", 0.8065, 0.1629, 0.4948], ["O", 0.3316, 0.0654, 0.5655], ["Nb", 0.8295, 0.476, 0.8477], ["O", 0.69, 0.5634, 0.4934], ["O", 0.0925, 0.0299, 0.2673], ["O", 0.67, 0.0706, 0.3155], ["O", 0.16, 0.4541, 0.3243], ["N", 0.2789, 0.4726, 0.7875], ["N", 0.2565, 0.7276, 0.8945], ["O", 0.8857, 0.9965, 0.8798], ["N", 0.3796, 0.7423, 0.1196], ["N", 0.7339, 0.854, 0.8928], ["Nb", 0.2475, 0.0341, 0.1924], ["N", 0.1187, 0.227, 0.8981], ["O", 0.5086, 0.9538, 0.6625], ["O", 0.8026, 0.7657, 0.2879], ["O", 0.5249, 0.4639, 0.6463], ["O", 0.7622, 0.023, 0.6753], ["N", 0.4809, 0.7159, 0.56], ["Nb", 0.7589, 0.9958, 0.9924], ["Nb", 0.2853, 0.7718, 0.2482], ["Nb", 0.403, 0.6257, 0.4583], ["Nb", 0.8258, 0.9045, 0.7594], ["N", 0.6005, 0.8723, 0.2096], ["O", 0.8009, 0.9669, 0.1383], ["O", 0.0718, 0.625, 0.7408], ["Nb", 0.6751, 0.6997, 0.8771], ["O", 0.5295, 0.4372, 0.138], ["Nb", 0.9944, 0.076, 0.3812], ["Nb", 0.2173, 0.1933, 0.5627], ["O", 0.4846, 0.5066, 0.3816], ["O", 0.2326, 0.1926, 0.2206], ["O", 0.5921, 0.998, 1.0], ["O", 0.8965, 0.2016, 0.7094], ["O", 0.1171, 0.3185, 0.6334], ["O", 0.8775, 0.9721, 0.3739], ["O", 0.1411, 0.693, 0.232], ["Nb", 0.6883, 0.4792, 0.6247], ["Nb", 0.4563, 0.1146, 0.6521], ["O", 0.2984, 0.926, 0.3032], ["O", 0.7363, 0.3928, 0.96], ["O", 0.3771, 0.1062, 0.8308], ["Nb", 0.371, 0.4238, 0.666], ["O", 0.6556, 0.8742, 0.4517], ["O", 0.7339, 0.3399, 0.7592], ["O", 0.2534, 0.6825, 0.4041], ["O", 0.2175, 0.2598, 0.4266], ["Nb", 0.1841, 0.5884, 0.8435], ["O", 0.9916, 0.2348, 0.3363], ["O", 0.123, 0.5323, 0.9792], ["O", 0.596, 0.3022, 0.3309], ["O", 0.948, 0.5831, 0.3174], ["O", 0.8591, 0.6893, 0.4956], ["O", 0.3159, 0.5115, 0.5441], ["Nb", 0.0306, 0.2734, 0.7591], ["O", 0.0644, 0.6089, 0.5136], ["N", 0.0568, 0.3391, 0.1333], ["Nb", 0.5866, 0.833, 0.5913], ["N", 0.5888, 0.6963, 0.0157], ["Nb", 0.1029, 0.5964, 0.358], ["O", 0.5208, 0.7271, 0.8088], ["O", 0.5087, 0.3758, 0.8697], ["O", 0.1507, 0.9525, 0.8583], ["O", 0.0871, 0.0806, 0.505], ["O", 0.2557, 0.0617, 0.0202], ["Nb", 0.4318, 0.7248, 0.9402], ["Nb", 0.4304, 0.4132, 0.0058], ["Nb", 0.1236, 0.3015, 0.2727], ["Nb", 0.7288, 0.912, 0.2996], ["O", 0.7584, 0.4663, 0.3017], ["Nb", 0.7406, 0.1954, 0.6558], ["O", 0.6741, 0.555, 0.7819], ["O", 0.7055, 0.3329, 0.5539], ["N", 0.3568, 0.2622, 0.6431], ["O", 0.6061, 0.1755, 0.7625], ["O", 0.636, 0.6273, 0.2657], ["Nb", 0.449, 0.062, 0.0054], ["O", 0.4367, 0.725, 0.3223], ["Nb", 0.6, 0.4548, 0.2815], ["N", 0.2879, 0.351, 0.0329]]}, "structure_after_r2scan": {"lattice_angstrom": [[11.496, -0.035, 0.19], [-0.035, 11.729, -0.201], [0.19, -0.201, 11.846]], "sites_fractional": [["O", 0.514, 0.2116, 0.998], ["O", 0.3907, 0.5574, 0.9897], ["O", 0.7041, 0.7894, 0.6758], ["N", 0.5799, 0.1386, 0.5393], ["Nb", 0.2067, 0.0956, 0.854], ["Nb", 0.5441, 0.7378, 0.1892], ["N", 0.9796, 0.4016, 0.8448], ["Nb", 0.9575, 0.6414, 0.6209], ["O", 0.416, 0.0465, 0.1532], ["O", 0.1852, 0.8898, 0.1354], ["Nb", 0.2243, 0.8709, 0.9762], ["O", 0.8276, 0.6174, 0.919], ["O", 0.7402, 0.1574, 0.9481], ["O", 0.1483, 0.1174, 0.7116], ["N", 0.3847, 0.8908, 0.9519], ["Nb", 0.1204, 0.3588, 0.004], ["Nb", 0.6425, 0.2724, 0.8951], ["Nb", 0.7997, 0.6225, 0.3574], ["N", 0.8573, 0.522, 0.6689], ["Nb", 0.6675, 0.1952, 0.4193], ["O", 0.9389, 0.8005, 0.6838], ["O", 0.8205, 0.1525, 0.4886], ["O", 0.3344, 0.062, 0.5646], ["Nb", 0.8285, 0.477, 0.8442], ["O", 0.6927, 0.5491, 0.4904], ["O", 0.0956, 0.0967, 0.2713], ["O", 0.6889, 0.0809, 0.3114], ["O", 0.1731, 0.4458, 0.3137], ["N", 0.2744, 0.4777, 0.7952], ["N", 0.2442, 0.7179, 0.9172], ["O", 0.8883, 0.9973, 0.863], ["N", 0.3815, 0.7534, 0.1294], ["N", 0.7371, 0.8493, 0.883], ["Nb", 0.2434, 0.0493, 0.1983], ["N", 0.1049, 0.2204, 0.9004], ["O", 0.5066, 0.9544, 0.6679], ["O", 0.8099, 0.7635, 0.2884], ["O", 0.5256, 0.4631, 0.649], ["O", 0.7607, 0.0189, 0.6645], ["N", 0.4871, 0.7226, 0.5558], ["Nb", 0.7612, 0.9948, 0.9821], ["Nb", 0.2822, 0.7849, 0.2579], ["Nb", 0.3948, 0.6343, 0.4614], ["Nb", 0.8275, 0.9007, 0.7466], ["N", 0.6115, 0.8757, 0.2075], ["O", 0.8087, 0.9665, 0.1209], ["O", 0.0662, 0.6255, 0.7454], ["Nb", 0.673, 0.6961, 0.8829], ["O", 0.5274, 0.4277, 0.1405], ["Nb", 0.9717, 0.1066, 0.4036], ["Nb", 0.2217, 0.1873, 0.5624], ["O", 0.4701, 0.516, 0.3755], ["O", 0.2696, 0.2086, 0.2155], ["O", 0.5921, 0.9962, 0.9912], ["O", 0.8999, 0.1953, 0.7031], ["O", 0.1261, 0.3174, 0.6372], ["O", 0.8982, 0.978, 0.3428], ["O", 0.1492, 0.6876, 0.2304], ["Nb", 0.6923, 0.4735, 0.6223], ["Nb", 0.4571, 0.1149, 0.6546], ["O", 0.2829, 0.944, 0.3115], ["O", 0.7315, 0.3944, 0.9559], ["O", 0.3736, 0.1021, 0.8293], ["Nb", 0.3674, 0.4267, 0.6683], ["O", 0.6669, 0.8866, 0.4439], ["O", 0.7344, 0.3356, 0.7547], ["O", 0.2437, 0.6908, 0.4101], ["O", 0.226, 0.2487, 0.428], ["Nb", 0.1664, 0.5825, 0.8571], ["O", 0.9875, 0.2632, 0.3642], ["O", 0.1075, 0.5233, 0.993], ["O", 0.586, 0.3093, 0.3458], ["O", 0.9533, 0.5747, 0.3116], ["O", 0.8623, 0.6823, 0.4929], ["O", 0.3157, 0.52, 0.5541], ["Nb", 0.0336, 0.27, 0.7593], ["O", 0.0668, 0.5886, 0.5084], ["N", 0.0545, 0.3156, 0.1411], ["Nb", 0.5916, 0.8439, 0.5832], ["N", 0.5895, 0.695, 0.0238], ["Nb", 0.1104, 0.5862, 0.3503], ["O", 0.5169, 0.7179, 0.8226], ["O", 0.5045, 0.3719, 0.8677], ["O", 0.1427, 0.9467, 0.8629], ["O", 0.0775, 0.0842, 0.5096], ["O", 0.2489, 0.066, 0.0225], ["Nb", 0.4236, 0.7199, 0.955], ["Nb", 0.4273, 0.4069, 0.0075], ["Nb", 0.129, 0.2846, 0.2737], ["Nb", 0.7411, 0.9171, 0.2965], ["O", 0.7563, 0.466, 0.2885], ["Nb", 0.7457, 0.1877, 0.6522], ["O", 0.6743, 0.5523, 0.7836], ["O", 0.7167, 0.3225, 0.5491], ["N", 0.3613, 0.2624, 0.6456], ["O", 0.6041, 0.1719, 0.7543], ["O", 0.6326, 0.6289, 0.2731], ["Nb", 0.4451, 0.0591, 0.002], ["O", 0.4317, 0.7415, 0.3302], ["Nb", 0.5942, 0.4558, 0.2807], ["N", 0.2813, 0.3425, 0.0248]]}, "run_times": ["r²SCAN and HSE06 on the channel's crystal in our DFT code (4 atoms): 11 s on 16 vCPUs (Intel Xeon).", "melt and quench of the insulator on the channel with PET-MAD, 10 runs (284 atoms): 994 to 1,661 s each on 16 vCPUs (AMD EPYC, Intel Xeon).", "r²SCAN relaxation of the stack in our DFT code, 10 runs (374 atoms): 409 to 1,223 s each on 16 vCPUs (AMD EPYC, Intel Xeon).", "melt, quench and vibrations of the glass with PET-MAD, on its energy's gradient, 6 runs (101 atoms): 2,544 to 3,145 s each on 4 vCPUs (AMD EPYC).", "r²SCAN relaxation of the glass in our DFT code, 6 runs (101 atoms): 248 to 1,677 s each on 16 vCPUs (AMD EPYC, Intel Xeon).", "levels of the glass in our DFT code, once with HSE06 and twice with dielectric-dependent PBE0, 6 runs (101 atoms): 246 to 485 s each on 16 vCPUs (AMD EPYC, Intel Xeon)."]}